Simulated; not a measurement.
{"formula": "CaPtSb", "space_group": "Pnma", "property": "Mössbauer parameters", "of": {"nucleus": "121Sb"}, "method": {"name": "r²SCAN", "program": "dft", "known_error": "In our tests its isomer shifts missed 16 measured ones by 0.5 mm/s on average, and its quadrupole couplings missed 83 measured ones of various elements, three of them Sb's, by 10% in the median."}, "notes": ["The parameters are for atoms at rest. Velocities are for the γ ray of 37.13 keV. The coupling is eQVzz, for the ground level's tabulated quadrupole moment Q of −543 mb (Stone, IAEA, INDC(NDS)-0833, 2021).", "The isomer shift is against InSb, from the density at the nucleus by a straight line that is fitted to the measured shifts of 16 sites. In our tests that line put InSb itself at +0.47 mm/s, and not at zero. How well it ranks similar crystals hasn't been tested.", "Spin–orbit coupling is left out, which can move the gradients at and beside Pt and Sb. In our tests it moved some heavy elements' by next to nothing, and Bi's in Bi₂Se₃ by over half."], "caution": "The crystal's structure or ground state is in some doubt; see the notes after the results.", "structure": {"cell": {"a": 7.367, "b": 4.6, "c": 7.903}, "sites": [["Ca", "4c", 0.0075, 0.25, 0.1982], ["Pt", "4c", 0.3037, 0.25, 0.9153], ["Sb", "4c", 0.1872, 0.25, 0.5908]], "relaxed_in": "r²SCAN", "starting_structure": "a calculated one from the Materials Project"}, "values": {"sites": {"Sb": {"isomer_shift_mm_per_s": 1.39, "quadrupole_coupling_mm_per_s": -4.3, "Vzz_1e21_V_per_m2": 9.8, "asymmetry": 0.13, "Vzz_axis": "at 78° to its shortest bond (to Pt)"}}}, "ground_state": {"method": "r²SCAN", "program": "dft", "energy_above_hull_meV_per_atom": 0, "magnetic_order": "none"}, "notes_on_the_results": {"notes": ["By Löwdin's projections, Sb's valence shell holds 1.57 s and 3.69 p electrons, of which the p orbital along the axis of Vzz holds 1.18 electrons, and the two across it 1.26 each on average. These counts move charge from anions to cations, so they compare only between sites with like neighbours, and to about 0.03 electron. In our tests an imbalance of under 0.2 electron followed the gradient poorly. In a few test crystals an s electron was worth about −19 mm/s of shift, and a p electron +1.", "The remaining notes are on the crystal's structure and ground state.", "Learned potentials relaxed some other structures of this formula and put them higher, and DFT didn't calculate them, so one may still be lower."]}, "run_times": {"this_property": ["r²SCAN single point with electric field gradients (12 atoms, 672 k-points): 16 s on 16 vCPUs (AMD EPYC).", "r²SCAN single point with electric field gradients (12 atoms, 320 k-points): 32 s on 4 vCPUs (AMD EPYC).", "r²SCAN single point (12 atoms, 320 k-points): 46 s on 4 vCPUs (AMD EPYC).", "Together these used 9.5 vCPU-minutes."]}}